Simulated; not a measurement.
{"formula": "Hg3UTe2Cl6", "space_group": "P2_1/c", "property": "orbital make-up of the electronic states", "method": {"name": "r²SCAN+rVV10, with Löwdin's projections of the states", "program": "our DFT code", "known_error": "In our tests on 61 crystals, our DFT code and VASP agreed within 0.05 eV on a centre and 1 point on a share nine times in ten, but another choice of orbitals often changes a share by 10 to 60% of itself, and typically moves a centre by 0.1 eV, or by 0.3 for an early metal's d and 0.7 for a metal's p."}, "notes": ["Our DFT code projects the states on free atoms' orbitals, made orthogonal by Löwdin's method, and our own script averages over energy, so counts and shares are approximate.", "A shell's centre is the mean energy of the middle 80% of its filled states, over all its element's atoms, and its marks are the means around their 10% and 90% points. Its count includes its share of the bonds, so a formally empty shell has one too.", "Energies are from the valence-band top, and states are counted down to −12 eV, or −17 for Hg 5d, U 6d, Te 5s, Te 5p and Cl 3p. A shell may have gaps between its marks, so its centre is a mean and needn't be a level. Weight in a distant band can pull a mark far out, and the centre too.", "In reality the 5f states of U are much changed by spin–orbit coupling and by correlation, which are left out, so their figures are only a rough guide.", "The shares of the highest filled and the lowest empty state are means over any states that are degenerate with them. Those within 0.3 eV can differ, since a flatter band nearby can outweigh that state.", "The rest of the states lies in shells that aren't named, such as most elements' outer s, or in no orbital, as between the atoms. Most metals' empty p shells aren't projected on, so their neighbours' counts and shares take in part of that weight.", "The d shell of U is wide enough to take in part of the neighbours' states, so its weight in the filled states can be too high.", "These states are calculated without spin–orbit coupling, which would split Hg 5d and Te 5p.", "The remaining notes are on the crystal's structure and ground state.", "A partly filled 5f shell has several states in r²SCAN, and a calculation can end in one that is up to 0.1 eV per atom above the lowest, with another gap and another ranking of the magnetic orders.", "The ground state's moments on uranium are the spins alone, without the orbital moments that spin–orbit coupling brings. The real moments on uranium, and their order, may be quite different, or they may vanish.", "r²SCAN puts the filled 5f levels of uranium too high and the empty ones too low, so the real gap may be much wider than r²SCAN's, as it was by 1.5 to 2 eV in our tests of three dioxides.", "r²SCAN+rVV10 can choose the wrong magnetic order, or give one to a crystal that really has none."], "caution": "The crystal's structure or ground state is in some doubt; see the notes after the results.", "values": {"filled_shells": {"Hg 5d": {"electrons_per_atom": 9.9, "centre_eV": -6.88, "lower_mark_eV": -7.5, "upper_mark_eV": -6.3}, "U 6d": {"electrons_per_atom": 2.1, "centre_eV": null, "lower_mark_eV": null, "upper_mark_eV": -3.0}, "U 5f": {"electrons_per_atom": 2.8, "centre_eV": -0.88, "lower_mark_eV": -3.1, "upper_mark_eV": 0.0}, "Te 5s": {"electrons_per_atom": 1.9, "centre_eV": -11.51, "lower_mark_eV": -12.3, "upper_mark_eV": -6.4}, "Te 5p": {"electrons_per_atom": 4.4, "centre_eV": -2.74, "lower_mark_eV": null, "upper_mark_eV": -1.6}, "Cl 3p": {"electrons_per_atom": 5.4, "centre_eV": -3.17, "lower_mark_eV": -4.5, "upper_mark_eV": -2.1}}, "shares_within_0.3_eV_of_the_valence_band_top_percent": {"U 5f": 90, "Cl 3p": 8, "Te 5p": 1, "the rest": 1}, "shares_within_0.3_eV_of_the_conduction_band_bottom_percent": {"U 5f": 84, "Cl 3p": 11, "Te 5p": 2, "the rest": 3}, "shares_of_the_highest_filled_state_percent": {"U 5f": 89, "Cl 3p": 10, "the rest": 1}, "shares_of_the_lowest_empty_state_percent": {"U 5f": 85, "Cl 3p": 10, "Te 5p": 1, "the rest": 5}, "other_spins_edge_below_the_valence_band_top_eV": 1.44, "other_spins_edge_above_the_conduction_band_bottom_eV": 0.67, "top_and_bottom_have_opposite_spins": false}, "structure": {"cell": {"a": 6.801, "b": 7.885, "c": 13.645, "beta": 91.83}, "sites": [["Hg", "2a", 0, 0, 0], ["Hg", "4e", 0.0006, 0.2046, 0.2629], ["U", "2d", 0.5, 0, 0.5], ["Te", "4e", 0.2083, 0.5328, 0.6701], ["Cl", "4e", 0.1778, 0.658, 0.9404], ["Cl", "4e", 0.334, 0.0535, 0.6683], ["Cl", "4e", 0.3445, 0.2199, 0.927]], "relaxed_in": "r²SCAN+rVV10", "starting_structure": "a calculated one from the Materials Project"}, "ground_state": {"method": "r²SCAN+rVV10", "program": "our DFT code", "energy_above_hull_meV_per_atom": 0, "magnetic_order": "ferromagnetic", "kind_of_order_is_decided_in_this_method": false}, "notes_on_the_results": {"notes": ["Part of U 6d lies far down, among the s bands, which pull its lower mark down to −15.5 eV, and can pull its centre too, which comes out at −6.15 eV, so neither is given as a value.", "Part of Te 5p lies far down, among the s bands, which pull its lower mark down to −6.2 eV, so that isn't given as a value.", "The remaining notes are on the crystal's structure and ground state.", "The magnetic order is undecided, since the lowest states are too close to rank with confidence.", "The gap depends on the order: in r²SCAN+rVV10 and on the same k-points, another state, with opposed spins and no net moment, has a gap that is 0.06 eV wider."]}, "run_times": {"this_property": ["Our DFT code, r²SCAN+rVV10 single point with density of states (24 atoms, 48 k-points, 224-point k-mesh for the density of states, spin-polarised): 4.6 min on 16 vCPUs (AMD EPYC)."]}}